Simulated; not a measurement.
{"formula": "Sr6YSc(BO3)6", "space_group": "R-3", "property": "elastic stiffness", "method": {"name": "r²SCAN, from the stresses under strains of about 1% with the atoms relaxed, at 0 K", "program": "dft", "known_error": "In our tests of r²SCAN on semiconductors and insulators without moments, the bulk modulus was typically 6% from the measured one (167 crystals), and the shear modulus 4%, mostly too high (57)."}, "notes": ["The constants are the independent ones, in Voigt's notation, with x along a and y in the plane of a and b.", "The first three moduli are a polycrystal's, as Hill's means of Reuss's and Voigt's bounds, and they give the sound speeds and the Debye temperature. The hydrostatic bulk modulus is a single crystal's, in the limit of zero pressure. The minimum conductivity is Cahill's estimate of what vibrations alone would carry in the same solid fully disordered, at high temperature, and isn't the crystal's.", "An elastically stable crystal can still have unstable vibrations.", "The remaining notes are on the crystal's structure and ground state.", "The gap in r²SCAN is typically 20 to 30% too narrow, by our tests."], "structure": {"cell": {"a": 12.253, "c": 9.268}, "sites": [["Sr", "18f", 0.0428, 0.4697, 0.3093], ["Y", "3a", 0, 0, 0], ["Sc", "3b", 0, 0, 0.5], ["B", "18f", 0.0574, 0.1968, 0.2385], ["O", "18f", 0.0022, 0.2626, 0.1901], ["O", "18f", 0.0381, 0.8739, 0.147], ["O", "18f", 0.0499, 0.1641, 0.3829]], "relaxed_in": "r²SCAN", "starting_structure": "a measured one from the Crystallography Open Database"}, "values": {"bulk_modulus_GPa": 78.2, "shear_modulus_GPa": 46.0, "young_modulus_GPa": 115, "poisson_ratio": 0.25, "elastically_stable": true, "elastic_constants_GPa": {"C11": 128, "C12": 44.1, "C13": 47.8, "C33": 177, "C44": 48.0, "C14": -3.2, "C15": 8.0}, "density_g_per_cm3": 4.19, "hydrostatic_bulk_modulus_GPa": 77.3, "bulk_modulus_bounds_GPa": [77.3, 79.1], "shear_modulus_bounds_GPa": [45.0, 47.1], "universal_anisotropy_index": 0.26, "bulk_over_shear_modulus": 1.7, "young_moduli_along_x_y_z_GPa": [104, 104, 150], "linear_compressibilities_along_x_y_z_per_TPa": [4.99, 4.99, 2.95], "longitudinal_sound_speed_km_per_s": 5.78, "transverse_sound_speed_km_per_s": 3.32, "mean_sound_speed_km_per_s": 3.68, "debye_temperature_K": 472, "minimum_lattice_thermal_conductivity_W_per_m_K": 1.3}, "ground_state": {"method": "r²SCAN", "program": "dft", "energy_above_hull_meV_per_atom": 0, "magnetic_order": "none"}, "run_times": {"this_property": ["r²SCAN relaxation in a fixed cell for the elastic constants, 5 runs (32 atoms, 54 k-points): from 17 s (4 steps) to 38 s (5 steps) on 16 vCPUs (AMD EPYC), summing to 2.4 min."]}}